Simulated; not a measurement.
{"material": "amorphous SiO₂/largely crystalline HfO₂ with an oxide layer of 50% Po and 50% Y, at 3.6×10¹⁴ cations/cm²", "family": "thinner and thicker dipole layers between amorphous silica and largely crystalline hafnia", "design": {"dopant": "Y", "codopant": "Po", "share": 50, "cations": 4}, "added_cations_1e14_per_cm2": {"Po": 1.81, "Y": 1.81}, "method": "Learned potentials made this structure. NEP89 quenched the two films, and PET-MAD relaxed them, and then, with every mass set to 25 u, melted the middle of the stack at 5000 K, held it at 3200 K for 4.5 ps, cooled it to 1400 K in 9 ps and then to 100 K, and relaxed it. r²SCAN at 500 eV (PAW, Γ point, dipole correction) then relaxed it for up to 12 steps, towards 0.12 eV/Å. Atoms tagged 0 stayed where the potentials put them, and those tagged 2 moved as one body. The undoped stacks' and crystalline oxides' values were calculated beforehand in the DFT code, with the same PAW files. A threshold shift is the vacuum step of a blank, which is the same stack with a layer of HfO₂, less this stack's. The blank's layer has as many cations as this one. What HSE06 adds to the blank is taken from a blank with eight. No cell was tested for whether bonds still join the silica to the hafnia.", "check_against_measurements": "At this dose the method failed its check. With La, Al and Y, mean shifts from the blank were 0.165 V off, where predicting no shift gives 0.166, though the three came out in the measured order. From the stack with no layer, which wasn't the check's zero, they were 0.05 V off. The measured values were interpolated or scaled from other doses, and the other elements and quantities are unchecked at this one. No measured shift was compared for Po. Measured with Y alone, in other stacks: −0.14 V for 0.1 nm of its oxide, and −0.22 V for 0.7 nm (Zheng et al., IEEE Transactions on Electron Devices, 2022).", "limits": "There is no silicon channel, gate metal or fixed charge, and the layer was put at the interface by hand. The potentials have no explicit long-range electrostatics. PET-MAD's energies favour large dipoles more than r²SCAN's do, so it probably exaggerates differences between layers. The slab's free faces can set its gap. The melt's height is fixed by an assumed volume for each oxide, which the added thickness mostly repeats.", "note": "This is one small glass. Its step scatters from glass to glass by 0.6 to 1.2 V, depending on the layer, so only the mean of many is a prediction. A state's shares are as the DFT code divides it among the atoms, and another division would give other shares.", "zero_of_the_shifts": "The blank only adds HfO₂ to HfO₂, which should shift nothing, yet its vacuum step lies 0.21 ± 0.05 V from that of the stack with no layer, for an unknown cause. So the zero of these shifts is unsure by about that much, and those from the blank were mostly more negative than the measured ones.", "threshold_shift_of_all_cells_V": {"mean": -0.517, "standard_error": 0.073, "cells": 127, "mean_from_the_stack_with_no_layer": -0.297}, "r2SCAN": {"vacuum_step_hafnia_less_silica_eV": -1.522, "slab_gap_eV": 3.11, "highest_filled_state_shares": {"Si": 0.01, "O": 0.96, "Hf": 0.02, "Po": 0.0, "Y": 0.0}, "lowest_empty_state_shares": {"Si": 0.02, "O": 0.44, "Hf": 0.04, "Po": 0.5, "Y": 0.0}, "threshold_shift_V": 0.082, "largest_force_left_eV_per_angstrom": 0.088, "dopants": {"Po": {"effective_coordination_number": 3.05, "oxygen_bond_angstrom": 2.035, "share_of_its_oxygens_on_Si": 0.6, "share_of_its_oxygens_on_Hf": 0.4}, "Y": {"effective_coordination_number": 4.39, "oxygen_bond_angstrom": 2.181, "share_of_its_oxygens_on_Si": 0.75, "share_of_its_oxygens_on_Hf": 0.5}}, "Si_O_Si_bridges": 39, "oxygens_on_one_Si": 18, "O_O_bonds": 0}, "structure_from_the_learned_potentials": {"cell_angstrom": [10.5, 10.5, 28.0], "elements": "Si Si Si O O Si O Si O O O O O Si O Si O Si O O O Si O O Si O O O O O Si Si Si O Si Si O Si O O O O Si O Si O O O O O Si Si O O O Si Si O O O Si O O Si O O O O O O O O O O Hf O Hf Hf Hf O O Hf O O O O O O Hf Hf O Hf Hf O O Hf Hf O O Hf Hf Hf O O O Hf O Hf O Hf Hf O O O O O Hf O O Hf O O O O O O O O O O Hf O O O O O Hf O O Hf O O O Hf Po Y O O O Y O O O O Po", "tags": "01111111100001010101110111110010001100111110011111000000000100001001011121112222112112211221212212122121211122121112112211112121121122212122222111111111111", "positions_angstrom": [[6.223, 4.49, 6.512], [5.669, 4.362, 9.447], [7.976, 2.806, 10.491], [2.105, 0.436, 12.014], [6.905, 8.609, 12.892], [2.612, 5.381, 9.85], [1.234, 4.619, 9.367], [7.914, 9.003, 11.618], [2.563, 5.589, 11.464], [4.187, 0.811, 5.862], [7.568, 8.087, 5.963], [6.368, 3.982, 8.04], [7.666, 4.291, 5.764], [5.348, 8.369, 12.414], [9.73, 7.758, 7.444], [3.419, 10.35, 11.361], [4.166, 2.169, 8.056], [3.212, 10.489, 15.441], [9.373, 4.705, 7.699], [7.446, 10.479, 14.95], [4.393, 4.043, 13.698], [1.472, 6.521, 12.312], [4.89, 8.663, 6.317], [4.094, 9.144, 15.256], [7.041, 1.3, 15.767], [6.421, 5.699, 9.915], [7.925, 7.644, 10.682], [6.962, 10.043, 10.748], [3.679, 10.112, 8.155], [10.27, 10.38, 7.172], [7.441, 0.105, 9.305], [9.988, 9.17, 8.186], [6.169, 7.696, 6.772], [6.127, 0.39, 8.337], [6.541, 7.285, 9.914], [8.812, 5.506, 15.782], [9.416, 6.224, 5.415], [9.2, 7.764, 5.91], [9.401, 3.638, 10.01], [7.491, 4.978, 16.567], [4.833, 7.156, 13.435], [8.324, 2.021, 16.472], [1.878, 8.21, 9.884], [8.571, 9.499, 8.863], [10.389, 3.931, 8.711], [5.345, 7.76, 10.912], [8.189, 1.511, 9.541], [6.381, 3.232, 10.363], [3.079, 9.114, 10.383], [9.362, 4.262, 14.874], [9.216, 4.729, 6.068], [3.746, 9.859, 6.535], [6.428, 7.874, 8.396], [5.076, 3.48, 5.907], [2.205, 9.547, 5.995], [0.645, 10.102, 5.839], [0.906, 2.618, 6.169], [0.977, 9.071, 8.806], [0.717, 1.18, 5.367], [4.041, 4.63, 9.49], [3.995, 2.358, 6.436], [5.842, 6.102, 6.474], [2.51, 2.918, 6.044], [4.596, 0.791, 8.818], [4.292, 0.872, 10.397], [0.59, 2.769, 7.789], [10.373, 3.712, 5.493], [2.12, 7.058, 13.724], [10.183, 8.895, 5.144], [9.302, 9.581, 12.013], [4.43, 9.673, 12.48], [2.496, 6.865, 9.17], [9.764, 4.692, 21.034], [3.066, 0.679, 16.921], [10.248, 2.499, 15.719], [8.202, 6.726, 14.875], [1.014, 0.557, 21.327], [6.263, 8.466, 22.424], [2.759, 3.219, 22.426], [6.263, 9.94, 21.035], [9.859, 9.125, 14.966], [9.558, 1.828, 18.676], [6.263, 1.967, 20.841], [0.934, 0.953, 19.272], [4.126, 8.554, 18.738], [4.511, 1.923, 22.799], [1.013, 1.928, 22.799], [4.545, 0.831, 19.287], [6.302, 1.656, 18.684], [9.763, 3.221, 22.426], [2.764, 9.942, 21.041], [9.753, 7.128, 18.615], [6.26, 3.218, 22.426], [8.197, 2.797, 12.058], [1.013, 7.176, 22.8], [9.766, 8.47, 22.428], [5.881, 7.791, 18.777], [2.764, 1.97, 20.841], [6.573, 8.083, 16.996], [4.513, 0.556, 21.326], [4.511, 5.804, 21.32], [0.429, 9.467, 16.592], [6.266, 7.216, 20.837], [6.042, 0.788, 16.933], [8.009, 1.923, 22.798], [3.32, 7.304, 15.282], [6.237, 2.536, 14.975], [2.752, 1.547, 18.684], [8.014, 7.173, 22.793], [1.012, 5.809, 21.324], [6.699, 4.678, 18.317], [1.009, 4.37, 22.853], [7.824, 3.166, 18.986], [2.11, 8.334, 16.617], [2.743, 6.096, 17.01], [4.512, 4.364, 22.847], [1.398, 4.609, 17.396], [0.742, 8.563, 18.654], [9.769, 1.972, 20.843], [2.764, 8.468, 22.426], [3.822, 1.202, 14.493], [5.115, 5.977, 18.941], [0.172, 5.663, 12.569], [8.023, 0.57, 19.188], [8.011, 4.365, 22.849], [7.95, 6.256, 19.158], [9.766, 9.942, 21.04], [9.116, 8.568, 17.318], [10.4, 1.88, 13.854], [6.262, 4.69, 21.034], [7.951, 8.651, 15.597], [10.266, 3.425, 17.722], [4.514, 7.171, 22.793], [2.762, 7.219, 20.839], [9.774, 7.222, 20.84], [1.516, 3.54, 15.711], [8.012, 5.804, 21.322], [0.99, 5.986, 19.103], [2.76, 4.692, 21.038], [8.013, 0.554, 21.326], [4.515, 9.613, 22.851], [8.012, 9.614, 22.852], [1.015, 9.618, 22.856], [2.461, 7.526, 18.496], [5.902, 5.425, 14.006], [0.402, 10.324, 13.192], [5.39, 3.269, 17.913], [9.987, 5.985, 16.857], [4.87, 5.847, 15.638], [9.949, 3.719, 12.725], [1.668, 10.253, 15.003], [2.601, 3.422, 18.344], [10.488, 0.871, 16.981], [1.112, 7.768, 11.276], [4.245, 2.92, 15.46]]}, "structure_after_r2SCAN": {"cell_angstrom": [10.5, 10.5, 28.0], "elements": "Si Si Si O O Si O Si O O O O O Si O Si O Si O O O Si O O Si O O O O O Si Si Si O Si Si O Si O O O O Si O Si O O O O O Si Si O O O Si Si O O O Si O O Si O O O O O O O O O O Hf O Hf Hf Hf O O Hf O O O O O O Hf Hf O Hf Hf O O Hf Hf O O Hf Hf Hf O O O Hf O Hf O Hf Hf O O O O O Hf O O Hf O O O O O O O O O O Hf O O O O O Hf O O Hf O O O Hf Po Y O O O Y O O O O Po", "tags": "01111111100001010101110111110010001100111110011111000000000100001001011121112222112112211221212212122121211122121112112211112121121122212122222111111111111", "positions_angstrom": [[6.223, 4.49, 6.512], [5.67, 4.356, 9.45], [7.968, 2.8, 10.494], [2.108, 0.463, 11.949], [6.893, 8.58, 12.864], [2.613, 5.375, 9.847], [1.228, 4.612, 9.384], [7.91, 8.993, 11.6], [2.566, 5.579, 11.462], [4.187, 0.811, 5.862], [7.568, 8.087, 5.963], [6.368, 3.982, 8.04], [7.666, 4.291, 5.764], [5.337, 8.361, 12.366], [9.73, 7.758, 7.444], [3.424, 10.351, 11.328], [4.166, 2.169, 8.056], [3.347, 10.501, 15.295], [9.373, 4.705, 7.699], [7.693, 10.434, 14.857], [4.611, 4.117, 13.743], [1.475, 6.512, 12.304], [4.89, 8.663, 6.317], [4.218, 9.148, 15.132], [7.219, 1.225, 15.679], [6.429, 5.685, 9.929], [7.931, 7.639, 10.662], [6.971, 10.052, 10.75], [3.679, 10.112, 8.155], [10.27, 10.38, 7.172], [7.442, 0.106, 9.302], [9.988, 9.17, 8.186], [6.169, 7.696, 6.772], [6.127, 0.39, 8.337], [6.548, 7.27, 9.896], [8.943, 5.454, 15.635], [9.416, 6.224, 5.415], [9.2, 7.764, 5.91], [9.41, 3.62, 10.008], [7.578, 4.92, 16.357], [4.829, 7.113, 13.333], [8.47, 1.972, 16.423], [1.877, 8.204, 9.876], [8.571, 9.499, 8.863], [10.389, 3.931, 8.711], [5.347, 7.786, 10.855], [8.192, 1.51, 9.544], [6.375, 3.219, 10.363], [3.081, 9.108, 10.36], [9.494, 4.202, 14.75], [9.216, 4.729, 6.068], [3.746, 9.859, 6.535], [6.428, 7.874, 8.396], [5.076, 3.48, 5.907], [2.205, 9.547, 5.995], [0.645, 10.102, 5.839], [0.906, 2.618, 6.169], [0.977, 9.071, 8.806], [0.717, 1.18, 5.367], [4.044, 4.63, 9.485], [3.995, 2.358, 6.436], [5.842, 6.102, 6.474], [2.51, 2.918, 6.044], [4.596, 0.791, 8.818], [4.305, 0.88, 10.392], [0.59, 2.769, 7.789], [10.373, 3.712, 5.493], [2.136, 7.067, 13.697], [10.183, 8.895, 5.144], [9.3, 9.558, 12.004], [4.415, 9.66, 12.445], [2.487, 6.856, 9.168], [9.86, 4.659, 20.903], [3.241, 0.749, 16.76], [10.392, 2.458, 15.581], [8.329, 6.688, 14.747], [1.111, 0.524, 21.196], [6.36, 8.432, 22.293], [2.856, 3.186, 22.295], [6.36, 9.906, 20.904], [10.054, 8.987, 14.902], [9.665, 1.792, 18.533], [6.359, 1.934, 20.71], [1.039, 0.909, 19.133], [4.27, 8.499, 18.646], [4.608, 1.889, 22.668], [1.11, 1.894, 22.668], [4.645, 0.829, 19.155], [6.41, 1.622, 18.551], [9.86, 3.188, 22.295], [2.861, 9.909, 20.909], [9.868, 7.087, 18.5], [6.357, 3.184, 22.295], [8.224, 2.81, 12.056], [1.11, 7.142, 22.669], [9.863, 8.437, 22.297], [6.013, 7.719, 18.654], [2.86, 1.936, 20.71], [6.759, 8.019, 16.897], [4.61, 0.522, 21.195], [4.607, 5.771, 21.188], [0.592, 9.433, 16.53], [6.363, 7.182, 20.706], [6.21, 0.686, 16.827], [8.106, 1.889, 22.666], [3.419, 7.317, 15.194], [6.401, 2.419, 14.872], [2.851, 1.527, 18.557], [8.111, 7.139, 22.662], [1.109, 5.776, 21.192], [6.81, 4.644, 18.14], [1.106, 4.336, 22.722], [7.904, 3.161, 18.863], [2.311, 8.373, 16.577], [2.816, 6.08, 16.88], [4.608, 4.33, 22.716], [1.515, 4.563, 17.274], [0.88, 8.503, 18.566], [9.866, 1.938, 20.711], [2.86, 8.435, 22.295], [3.95, 1.202, 14.333], [5.221, 5.91, 18.811], [0.176, 5.646, 12.552], [8.122, 0.549, 19.067], [8.108, 4.332, 22.717], [8.042, 6.221, 19.008], [9.862, 9.909, 20.908], [9.263, 8.561, 17.245], [10.493, 1.819, 13.731], [6.359, 4.656, 20.903], [8.126, 8.599, 15.513], [10.388, 3.393, 17.616], [4.611, 7.137, 22.662], [2.858, 7.186, 20.708], [9.87, 7.188, 20.709], [1.629, 3.504, 15.594], [8.108, 5.771, 21.19], [1.095, 5.932, 18.983], [2.857, 4.658, 20.906], [8.11, 0.521, 21.195], [4.612, 9.579, 22.72], [8.108, 9.581, 22.721], [1.112, 9.584, 22.725], [2.596, 7.472, 18.411], [6.035, 5.538, 14.025], [0.463, 10.23, 13.13], [5.531, 3.216, 17.667], [10.08, 5.944, 16.733], [5.052, 6.031, 15.642], [10.074, 3.642, 12.562], [1.792, 10.24, 14.918], [2.752, 3.402, 18.206], [10.628, 0.838, 16.849], [1.121, 7.77, 11.276], [4.463, 2.832, 15.369]]}, "run_times": ["melt and quench of 2 cells with the learned potential PET-MAD, 64 runs (155 atoms): 2,011 to 4,575 s each on 4 vCPUs (AMD EPYC, Intel Xeon).", "r²SCAN relaxation, 128 runs (155 atoms): 317 to 1,698 s each on 16 vCPUs (AMD EPYC, Intel Xeon).", "HSE06 single point, 4 runs (155 atoms): 602 to 861 s each on 16 vCPUs (AMD EPYC)."]}